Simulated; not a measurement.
{"formula": "CaFe2Sb2(PO4)6", "space_group": "R-3", "property": "dielectric response", "method": {"name": "r²SCAN+U (U = 2.5 eV on Fe) finite displacements for the vibrations and the Born charges, by forces and Berry phases, and HSE06 perturbation theory for the electronic permittivity, at 0 K, in its magnetic order", "program": "dft", "known_error": "In our tests of this method on magnetic insulators in which HSE06 gave a value, most of them with a U, the electronic permittivity was typically 5% from the measured one (12 crystals, whose mean errors reached 10%), and the static one typically 7% (15, many measured at room temperature, whose mean errors reached 21%)."}, "notes": ["Perturbation theory here doesn't take r²SCAN with spin, so the electronic permittivity is HSE06's, on the same structure.", "The indices and the reflectance, at normal incidence, hold well below the gap and above the vibrations, and the polarisability is by Clausius and Mossotti's relation. A single permittivity is a mean over directions, and the single index and the reflectance follow from the mean electronic permittivity. The principal indices are listed lowest first, and the birefringence is their spread.", "Tensors have x along a and y in the plane of a and b, and a Born tensor is that of the atom at its site's listed position, with a row for each direction of the field. An element's sites are numbered in the structure's order.", "The listed frequencies are harmonic, at Γ and transverse, with each degenerate set given once. Stability away from Γ wasn't calculated.", "The values leave out spin–orbit coupling.", "The remaining notes are on the crystal's structure and ground state.", "In our tests on oxides, the gap in r²SCAN with a U missed measured ones by 0.5 eV on average, and was about as often too wide as too narrow.", "r²SCAN+U can choose the wrong magnetic order, or give one to a crystal that really has none."], "structure": {"cell": {"a": 8.283, "c": 22.412}, "sites": [["Ca", "3a", 0, 0, 0], ["Fe", "6c", 0, 0, 0.147], ["Sb", "6c", 0, 0, 0.351], ["P", "18f", 0.0028, 0.2924, 0.7498], ["O", "18f", 0.0087, 0.8055, 0.1928], ["O", "18f", 0.0337, 0.1985, 0.0843], ["O", "18f", 0.0828, 0.2255, 0.6978], ["O", "18f", 0.0873, 0.2219, 0.4008]], "relaxed_in": "r²SCAN+U (U = 2.5 eV on Fe)", "starting_structure": "a calculated one from the Materials Project"}, "values": {"static_permittivity": 7.98, "electronic_permittivity": 2.92, "ionic_permittivity": 5.06, "refractive_index": 1.71, "principal_refractive_indices": [1.704, 1.704, 1.717], "birefringence": 0.013, "reflectance_below_the_gap": 0.068, "electronic_polarisability_Å3_per_formula_unit": 41.3, "static_permittivity_tensor": [[7.98, 0, 0], [0, 7.98, 0], [0, 0, 7.99]], "electronic_permittivity_tensor": [[2.9, 0, 0], [0, 2.9, 0], [0, 0, 2.95]], "born_charges_e": [{"site": "Ca", "mean": 2.6, "tensor": [[2.38, -0.15, 0], [0.15, 2.38, 0], [0, 0, 3.06]]}, {"site": "Fe", "mean": 4.0, "tensor": [[3.82, -0.26, 0], [0.26, 3.82, 0], [0, 0, 4.36]]}, {"site": "Sb", "mean": 5.02, "tensor": [[5.12, -0.45, 0], [0.45, 5.12, 0], [0, 0, 4.83]]}, {"site": "P", "mean": 3.96, "tensor": [[3.99, 0.43, 0.4], [-0.76, 4.05, -0.31], [0.46, 0.49, 3.85]]}, {"site": "O1", "mean": -1.83, "tensor": [[-1.27, 0.46, -0.63], [0.54, -1.97, 1.12], [-0.58, 0.85, -2.26]]}, {"site": "O2", "mean": -1.91, "tensor": [[-1.98, 0.92, -0.11], [0.92, -2.07, 0.3], [-0.36, 0.53, -1.69]]}, {"site": "O3", "mean": -1.81, "tensor": [[-1.58, 0.31, 0.54], [0.53, -1.73, -0.67], [0.67, -0.64, -2.13]]}, {"site": "O4", "mean": -1.85, "tensor": [[-1.59, 0.65, 0.3], [1.0, -2.61, -0.7], [0.59, -0.83, -1.34]]}], "infrared_active_frequencies_cm-1": [93, 124, 134, 171, 184, 211, 220, 244, 245, 255, 269, 302, 316, 318, 348, 360, 371, 409, 454, 473, 538, 563, 567, 573, 611, 656, 944, 985, 997, 1047, 1069, 1124, 1139, 1258], "permittivity_that_each_adds": [0.39, 0.0, 0.07, 0.09, 0.05, 0.58, 0.75, 0.41, 0.23, 0.01, 0.16, 0.0, 0.09, 0.0, 0.61, 0.47, 0.11, 0.0, 0.03, 0.01, 0.07, 0.01, 0.02, 0.01, 0.05, 0.04, 0.07, 0.16, 0.26, 0.09, 0.05, 0.0, 0.12, 0.04], "other_optical_frequencies_cm-1": [82, 116, 142, 150, 179, 187, 197, 223, 226, 246, 250, 287, 325, 343, 356, 369, 408, 410, 453, 468, 534, 558, 583, 593, 635, 661, 924, 957, 1003, 1046, 1051, 1136, 1144, 1213], "highest_polar_longitudinal_frequency_cm-1": 1300}, "ground_state": {"method": "r²SCAN+U", "program": "dft", "energy_above_hull_meV_per_atom": 0, "magnetic_order": "antiferromagnetic"}, "notes_on_the_results": {"notes": ["Of the 5.06 that the ions add to the mean permittivity, 0.75 comes from the vibration at 220 cm⁻¹ (kinetic energy 80% O), 0.61 from that at 348 cm⁻¹ (71% O and 12% Sb) and 0.58 from that at 211 cm⁻¹ (47% O, 37% Ca and 13% Fe). The lowest vibration that adds 0.1 or more is at 93 cm⁻¹ (45% Ca and 41% O), and adds 0.39. The polar vibrations' mean frequency, weighted by what each adds and taken over inverse squares, is 218 cm⁻¹.", "The lowest optical vibration's kinetic energy is 88% O, and the highest one's 63% O and 37% P.", "The structure's symmetry forbids piezoelectricity.", "For comparison, the crystal was relaxed again and calculated wholly in PBEsol, with a U of 3.5 eV on Fe. Its volume there is 0.6% larger. Its gap on the k-mesh is then 2.59 eV. That gives a mean electronic permittivity of 3.41 and a static one of 9.12, with the lowest vibration at 77 cm⁻¹. That relaxation, and any run in PBEsol with phonons or Berry phases, count in this record's times, but not in its values."]}, "run_times": {"this_property": ["r²SCAN+U finite-difference Γ-point phonons with their ground state (35 atoms, 25 k-points, spin-polarised): 14 min on 16 vCPUs (AMD EPYC).", "r²SCAN+U single point with Berry-phase polarisation, 36 runs (35 atoms, 3×3×3 k-mesh, spin-polarised): 13 to 32 s each on 16 vCPUs, summing to 14 min.", "HSE06 single point (35 atoms, 9 k-points, spin-polarised): 44 s on 16 vCPUs (AMD EPYC).", "HSE06 DFPT permittivity and Born charges with their ground state (35 atoms, 9 k-points, further k-points of its own for the field's response, spin-polarised): 5.7 min on 32 vCPUs (AMD EPYC).", "PBEsol+U single point (35 atoms, 25 k-points, spin-polarised): 34 s on 4 vCPUs (AMD EPYC).", "PBEsol+U single point (35 atoms, 98 k-points, spin-polarised): 23 s on 16 vCPUs (AMD EPYC).", "PBEsol+U relaxation (35 atoms, 25 k-points, spin-polarised, 6 steps): 17 s on 16 vCPUs (AMD EPYC).", "PBEsol+U single point with band energies, 3 runs (35 atoms, 98 k-points, spin-polarised): from 47 s to 51 s (both of those: bands at 45 k-points) on 16 vCPUs (AMD EPYC), summing to 2.4 min.", "PBEsol+U DFPT Γ-point phonons, permittivity and Born charges with their ground state (35 atoms, 50 k-points, further k-points of its own for the field's response, spin-polarised): 5.5 min on 16 vCPUs (AMD EPYC).", "Together these used 13 vCPU-hours."]}}